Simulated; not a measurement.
{"formula": "CaO", "space_group": "Fm-3m", "property": "relaxed structure and ground state", "method": {"name": "vdW-DF-cx", "program": "VASP 6.6.1", "in_general": "The crystal is relaxed with density functional theory in VASP, a plane-wave PAW code, using vdW-DF-cx, a nonlocal van der Waals functional, with spin. DFT starts from a learned potential's guess (PET-MAD or PET-OMat) where that lies near the starting structure, and from the starting structure too where the guess goes far. A few collinear magnetic orders are tried wherever a moment survives, and the relaxation keeps the starting symmetry unless such an order lowers it. All this is at 0 K, for perfectly ordered crystals, without zero-point energy, spin–orbit coupling or a Hubbard U. VASP gives the energies, forces and stresses, and our own optimiser moves the atoms and the cell, with the stress corrected for the finite cutoff."}, "structure": {"cell": {"a": 4.774}, "sites": [["Ca", "4a", 0, 0, 0], ["O", "4b", 0.5, 0.5, 0.5]], "relaxed_in": "vdW-DF-cx", "starting_structure": "a measured one from the Crystallography Open Database", "before_relaxation": {"space_group": "Fm-3m", "cell": {"a": 4.811}, "sites": [["Ca", "4a", 0, 0, 0], ["O", "4b", 0.5, 0.5, 0.5]]}}, "values": {"volume_Å3_per_atom": 13.6, "density_g_per_cm3": 3.42, "formation_energy_eV_per_atom": -3.143, "band_gap_eV": 3.63, "least_direct_gap_eV": 4.01, "magnetic_order": "none"}, "measured": ["Measured at 300 K: a = 4.811 Å (Fiquet et al., Physics and Chemistry of Minerals, 1999; COD 9006712). The relaxed volume is 2.3% smaller."], "notes_on_the_results": {"notes": ["Relaxed CaO: space group Fm-3m, 2 atoms in the primitive cell, 13.60 Å³ per atom, 3.42 g/cm³", "Neighbours: Ca has 6 O at 2.39 Å [CaO₆ octahedron]. O has 6 Ca at 2.39 Å. The shortest Ca–Ca distance is 3.38 Å.", "Formation energy: −3.143 eV per atom, from fcc Ca (space group Fm-3m) and O₂ molecules.", "Magnetism: no moments survive from a start with parallel spins.", "Band gap (vdW-DF-cx): 3.63 eV, indirect, from Γ to X. The least direct gap is 4.01 eV, at X."]}, "run_times": {"this_calculation": ["VASP, vdW-DF-cx single point, 2 runs (2 atoms): 12 s (9×9×9 k-mesh) and 13 s (6×6×6 k-mesh, spin-polarised, light settings) on 16 vCPUs.", "The learned potential PET-OMat, finite-difference Hessian to precondition DFT's relaxation (2 atoms): 11 s on 4 vCPUs (AMD EPYC).", "VASP, vdW-DF-cx relaxation (2 atoms, 6×6×6 k-mesh, 3 steps): 17 s on 16 vCPUs (AMD EPYC).", "VASP, vdW-DF-cx single point with band energies (2 atoms, 7×7×7 k-mesh, bands at 78 k-points): 14 s on 16 vCPUs (AMD EPYC).", "Together these used 16 vCPU-minutes."]}}